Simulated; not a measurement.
{"formula": "Ba2CdZnO2Se2", "space_group": "P3m1", "property": "spin–orbit splittings at the band edges", "method": {"name": "r²SCAN with spin–orbit coupling", "program": "dft", "known_error": "In our tests on 11 semiconductors with no atom heavier than tellurium, r²SCAN's split-off energies were typically 5% under the measured ones (in Carrier and Wei, arXiv:cond-mat/0403409), while its gaps are usually too narrow, and its spin splittings have had only one test against measurement (Sakano et al., arXiv:1205.3005)."}, "notes": ["The bands, and so the gap, were made self-consistent with spin–orbit coupling, with no atom moved.", "The remaining notes are on the crystal's structure and ground state.", "The gap of an oxide of Zn, Cd, In or tetravalent Sn in r²SCAN is often half the real one."], "values": {"r²SCAN_gap_without_the_coupling_eV": 2.21, "r²SCAN_gap_with_the_coupling_eV": 2.1, "valence_top_at": "Γ", "conduction_bottom_at": "Γ", "valence_spin_splitting_meV": 0, "valence_spin_splitting_coefficient_α_eV_Å": "under 0.05", "conduction_spin_splitting_meV": 0, "conduction_spin_splitting_coefficient_α_eV_Å": 0.17}, "structure": {"cell": {"a": 4.233, "c": 12.513}, "sites": [["Ba", "1a", 0, 0, 0], ["Ba", "1b", "1/3", "2/3", 0.4829], ["Cd", "1c", "2/3", "1/3", 0.7134], ["Zn", "1c", "2/3", "1/3", 0.212], ["O", "1c", "2/3", "1/3", 0.0616], ["O", "1c", "2/3", "1/3", 0.5436], ["Se", "1a", 0, 0, 0.28], ["Se", "1b", "1/3", "2/3", 0.7986]], "relaxed_in": "r²SCAN", "starting_structure": "a calculated one from the Open Quantum Materials Database"}, "ground_state": {"method": "r²SCAN", "program": "dft", "energy_above_hull_meV_per_atom": 24, "magnetic_order": "none"}, "notes_on_the_results": {"notes": ["Without the coupling, neither edge is a threefold level that lies clear of the other bands, so no split-off energy is given.", "Spins at the valence edge: the band's two branches lie within 1 meV of each other. Near Γ they have no splitting that is linear in k, or one with a coefficient under 0.05 eV Å.", "Spins at the conduction edge: the band's two branches lie within 1 meV of each other. Near Γ they part by 2αk, with a linear coefficient α of 0.17 eV Å across [0 0 1] and next to nothing along it. The spins circle round the point at right angles to k, in Rashba's pattern. Their component along any one axis makes up at most 50% of their squared length, with each direction of k weighted by its splitting squared. Rashba's pattern makes up 100% of the spins' squared length, with the same weights."]}, "run_times": {"this_property": ["r²SCAN+SOC single point with band energies (8 atoms, 72 k-points, with a search for the band edges over many further k-points): 26 s on 16 vCPUs (Intel Xeon)."]}}